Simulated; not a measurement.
{"formula": "BaBe2As2", "space_group": "I4/mmm", "property": "effective masses", "method": {"name": "r²SCAN without spin–orbit coupling or phonons, as the bare bands' conductivity masses, averaged over each edge's carriers at 300 K", "program": "The DFT code and BoltzTraP2 26.3.1", "known_error": "In our tests against HSE06 with spin–orbit coupling, r²SCAN's mean masses were 8% off for the electrons of 12 semiconductors and 13% off for the holes of nine, which were mostly too light."}, "notes": ["A carrier's mass is the harmonic mean over directions.", "The distance to the next band is the least at one k-point, among the states within 0.1 eV of the edge.", "Spin–orbit coupling splits a degenerate valence top, and can make the holes' density-of-states mass lighter.", "Coordinates of k are in the reciprocal axes of the conventional cell."], "caution": "The crystal's structure or ground state is in some doubt; see the notes after the results.", "values": {"electron_mass_mₑ": 0.49, "electron_masses_by_direction_mₑ": {"in the ab plane": 0.35, "along c": 2.8}, "electron_density_of_states_mass_mₑ": 0.73, "effective_density_of_conduction_states_at_300_K_per_cm3": 1.6e+19, "conduction_bottom_at": "zone-boundary point k = (0, 0, 1)", "distance_to_the_next_conduction_band_eV": 0.31, "hole_mass_mₑ": 0.34, "hole_masses_by_direction_mₑ": {"in the ab plane": 0.26, "along c": 0.97}, "hole_density_of_states_mass_mₑ": 0.82, "effective_density_of_valence_states_at_300_K_per_cm3": 1.9e+19, "valence_top_at": "Γ", "distance_to_the_next_valence_band_eV": 0.0}, "structure": {"cell": {"a": 3.869, "c": 13.232}, "sites": [["Ba", "2a", 0, 0, 0], ["Be", "4d", 0, 0.5, 0.25], ["As", "4e", 0, 0, 0.349]], "relaxed_in": "r²SCAN", "starting_structure": "a calculated one from the Open Quantum Materials Database"}, "ground_state": {"method": "r²SCAN", "program": "dft", "energy_above_hull_meV_per_atom": 0, "magnetic_order": "none"}, "notes_on_the_results": {"notes": ["Two bands meet at the valence top, to within 5 meV.", "The remaining notes are on the crystal's structure and ground state.", "In r²SCAN, a gap as narrow as this crystal's is often half the real one, or less."]}, "run_times": {"this_property": ["r²SCAN single point with band energies, 6 runs (5 atoms, 243 k-points): from 9 s (bands at 60 k-points) to 13 s (bands at 320 k-points) on 4 vCPUs (Intel Xeon), summing to 66 s.", "BoltzTraP2, band interpolation and Boltzmann transport (5 atoms, 5 bands, 667 irreducible k-points): 34 s on 4 vCPUs (AMD EPYC).", "Together these used 6.7 vCPU-minutes."]}}